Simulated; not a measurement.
{"formula": "La2Ti2O7", "space_group": "C2/m", "property": "band gap", "method": {"name": "HSE06, without phonons or spin–orbit coupling, but for the values that name the coupling", "program": "dft"}, "notes": ["Coordinates of k are in the reciprocal axes of the conventional cell."], "caution": "The crystal's structure or ground state is in some doubt; see the notes after the results.", "values": {"band_gap_eV": 5.77, "gap_type": "indirect", "valence_top_at": "zone-boundary point k = (0, 1, 0.5)", "conduction_bottom_at": "zone-boundary point k = (0.5, 0.5, 0)", "least_direct_gap_eV": 5.82, "least_direct_gap_at": "zone-boundary point k = (0, 1, 0.5)", "band_gap_with_spin_orbit_eV": 5.76}, "measured": ["Measured on La2Ti2O7 (monoclinic perovskite, P21): band gap 3.8 eV.", "Measured on La2Ti2O7 (P21): optical gap 4.0 eV.", "Measured on La2Ti2O7 (P21): optical gap 4.05 eV (from a Tauc plot, at an unstated temperature, by diffuse reflectance, on a powder)."], "structure": {"cell": {"a": 7.484, "b": 9.592, "c": 5.157, "beta": 101.18}, "sites": [["La", "4g", 0, 0.3005, 0], ["Ti", "4i", 0.2292, 0, 0.418], ["O", "2c", 0, 0, 0.5], ["O", "4i", 0.3955, 0, 0.725], ["O", "8j", 0.2437, 0.1552, 0.2221]], "relaxed_in": "r²SCAN", "starting_structure": "a calculated one from the Alexandria database"}, "ground_state": {"method": "r²SCAN", "program": "dft", "energy_above_hull_meV_per_atom": 88, "band_gap_eV": 4.58, "magnetic_order": "none"}, "notes_on_the_results": {"notes": ["The gap with spin–orbit coupling is HSE06's, less the 0.01 eV that the coupling takes from the gap in r²SCAN on this structure.", "The remaining notes are on the crystal's structure and ground state.", "The crystal lies 88 meV per atom above another structure of this formula, a measured one (COD 1001022) in space group P2_1."], "on_the_method": {"known_error": "In our tests on 35 oxides of early transition metals to which it gave over 4 eV, HSE06's gap was always wider than the measured one, mostly an edge of absorption, by 1.0 eV on average."}}, "run_times": {"this_property": ["HSE06 single point with band energies (11 atoms, 36 k-points, bands at 6 k-points): 17 s on 16 vCPUs (AMD EPYC).", "r²SCAN+SOC single point with band energies (11 atoms, 48 k-points, with a search for the band edges over many further k-points): 10 s on 16 vCPUs (AMD EPYC).", "Together these used 7.2 vCPU-minutes.", "Of these, the runs added for a study of the band edges with spin–orbit coupling (methods run: r²SCAN+SOC) used 2.7 vCPU-minutes.", "A calculation may also rest on runs that weren't added for it."]}}